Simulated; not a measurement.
{"formula": "ZnIn2S4", "space_group": "P-3m1", "property": "Bader charges", "method": {"name": "r²SCAN+rVV10, with Bader's analysis of the density", "program": "our DFT code", "known_error": "In our tests on over 100 crystals, our DFT code's and VASP's mean charges of an element differed by 0.01 e in the median, and by about 0.3 e at most, in perchlorates, where our DFT code's match a calculation with all the electrons."}, "notes": ["Sites are numbered by element in the order of the structure's list, and are given only where an element's atoms differ by 0.05 e or more.", "A Bader charge is not an oxidation state: in a salt it's usually smaller, and in an alloy it also counts how the atoms share the space.", "Our own script averages the atoms' charges, and gives any maximum of the density on a bond between two like atoms of a non-metal or metalloid to those atoms."], "caution": "The crystal's structure or ground state is in some doubt; see the notes after the results.", "values": {"mean_charges_e": {"Zn": 0.97, "In": 1.37, "S": -0.93}, "charges_of_unlike_sites_e": {"In1": 1.43, "In2": 1.3, "S1": -0.87, "S2": -0.9, "S3": -0.98, "S4": -0.96}, "mean_basin_volumes_Å3": {"Zn": 12.6, "In": 17.2, "S": 28.7}}, "structure": {"cell": {"a": 3.883, "c": 24.776}, "sites": [["Zn", "2d", "1/3", "2/3", 0.0421], ["In", "2c", 0, 0, 0.2316], ["In", "2d", "1/3", "2/3", 0.6068], ["S", "2d", "1/3", "2/3", 0.1835], ["S", "2d", "1/3", "2/3", 0.4388], ["S", "2d", "1/3", "2/3", 0.703], ["S", "2d", "1/3", "2/3", 0.9384]], "relaxed_in": "r²SCAN+rVV10", "starting_structure": "a calculated one from the Materials Project"}, "ground_state": {"method": "r²SCAN+rVV10", "program": "our DFT code", "energy_above_hull_meV_per_atom": 83, "magnetic_order": "none"}, "notes_on_the_results": {"notes": ["The remaining notes are on the crystal's structure and ground state.", "The crystal's relaxation moved far from the starting structure.", "The crystal lies 83 meV per atom above another structure of this formula, one from the Materials Project in space group Fd-3m.", "At its size, the gap in r²SCAN+rVV10 is typically 20 to 40% too narrow, by our tests, and can be under half the real one."]}, "run_times": {"this_property": ["Our DFT code, r²SCAN+rVV10 single point with Bader charges (14 atoms, 144 k-points): 27 s on 4 vCPUs (AMD EPYC)."]}}